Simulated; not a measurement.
{"formula": "HfS2", "space_group": "P6_3/mmc", "property": "self-trapping of a carrier as a small polaron", "of": {"carrier": "hole"}, "method": {"name": "r²SCAN+rVV10 supercell at one k-point, searched from several distortions in PBEsol, with the carrier's self-interaction avoided by taking its energy from an orbital of the distorted, neutral cell and its forces from a run with a twentieth of it, and corrected for the cell's size", "program": "VASP 6.6.1, with our DFT code for the permittivities, and pydefect 0.10.1 for the correction", "known_error": "In 34 cases in oxides and halides, of which only three were free holes, it agreed with measurement on whether a carrier traps itself."}, "notes": ["A starting distortion around a single atom was calculated for S, and for no other element.", "The values leave out spin–orbit coupling.", "The remaining notes are on the crystal's structure and ground state.", "The gap in r²SCAN+rVV10 is typically 20 to 30% too narrow, by our tests."], "caution": "The crystal's structure or ground state is in some doubt; see the notes after the results.", "values": {"trapping_energy_eV": 0.0}, "structure": {"cell": {"a": 3.63, "c": 12.9}, "sites": [["Hf", "2a", 0, 0, 0], ["S", "4f", "1/3", "2/3", 0.1114]], "relaxed_in": "r²SCAN+rVV10", "starting_structure": "a calculated one from the Alexandria database"}, "ground_state": {"method": "r²SCAN+rVV10", "program": "our DFT code", "energy_above_hull_meV_per_atom": 26, "magnetic_order": "none"}, "notes_on_the_results": {"notes": ["The supercell has 54 atoms, and its images lie 10.9 Å apart. In that cell, at one mean-value k-point, away from Γ, VASP relaxed three starting distortions with PBEsol, and then with r²SCAN+rVV10 the lowest that stayed localised and the likeliest that didn't. In r²SCAN+rVV10, at that k-point, the undistorted cell's highest filled orbital is 90% on S and 10% on Hf, counting only what lies within spheres about the atoms.", "No self-trapped hole was found. Held on a pair of S that were 3.55 Å apart, it costs 0.25 eV more than a free hole at the valence-band top, and is on the verge of spreading out. So the trapping energy is given as 0. A large polaron, wider than the cell, isn't ruled out.", "The remaining notes are on the crystal's structure and ground state.", "The crystal lies 26 meV per atom above another structure of this formula, in space group P-3m1."]}, "run_times": {"this_property": ["Our DFT code, r²SCAN single point, 2 runs (6 atoms): 3 s (98 k-points) and 3 s (300 k-points) on 4 vCPUs (AMD EPYC).", "Our DFT code, r²SCAN single point with band energies, 2 runs (6 atoms, 98 k-points): 4 s (bands at 35 k-points) and 5 s (bands at 58 k-points) on 4 vCPUs (AMD EPYC).", "Our DFT code, r²SCAN DFPT Γ-point phonons, permittivity and Born charges with their ground state (6 atoms, 192 k-points, 576-point k-mesh for the density and further k-points of its own for the field's response): 39 s on 16 vCPUs (AMD EPYC).", "pydefect, finite-size charge corrections, 4 runs: 2 to 5 s each on 4 vCPUs (Intel Xeon), summing to 13 s."]}}